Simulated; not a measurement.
{"formula": "Cu2CdSnTe4", "space_group": "I-42m", "property": "quasiparticle band gap", "method": {"name": "G₀W₀ from HSE06 with the DFT code's correction for the incomplete basis, without phonons or spin–orbit coupling", "program": "The DFT code, with the basis correction from", "known_error": "In our tests on 40 compounds of Cu, G₀W₀ from HSE06 with the basis correction and the self-energy's diagonal alone missed 27 measured band gaps by 0.2 eV on average (by 5% in the median) and by 0.9 at worst, and was too wide in 20 and too narrow in 7. It lay from 0.15 eV above to 0.96 eV above the 13 measured optical gaps, which excitons can lower, and differed from them by 14% in the median. Spin–orbit coupling was included in 1 of those tests."}, "notes": ["Spin–orbit coupling on Sn and Te can narrow the gap by tenths of an eV or more where their p or d states form a band edge, above all a degenerate one.", "Coordinates of k are in the reciprocal axes of the conventional cell."], "caution": "Some of these results are doubtful; see the notes after them.", "values": {"band_gap_eV": 0.89, "gap_type": "direct, or nearly so", "valence_top_at": "Γ", "conduction_bottom_at": "Γ", "least_direct_gap_eV": 0.89, "numerical_error_eV": 0.25, "quasiparticle_weight_at_valence_top": 0.75, "quasiparticle_weight_at_conduction_bottom": 0.78, "gap_between_the_same_states_in_HSE06_eV": 0.71, "gap_between_the_same_states_with_bare_exchange_eV": 6.1, "band_gap_with_spin_orbit_eV": null}, "structure": {"cell": {"a": 6.218, "c": 12.299}, "sites": [["Cu", "4d", 0, 0.5, 0.25], ["Cd", "2a", 0, 0, 0], ["Sn", "2b", 0, 0, 0.5], ["Te", "8i", 0.2479, 0.2479, 0.358]], "relaxed_in": "r²SCAN+rVV10", "starting_structure": "a calculated one from the Materials Project"}, "ground_state": {"method": "r²SCAN+rVV10", "program": "dft", "energy_above_hull_meV_per_atom": 12, "band_gap_eV": 0.19, "band_gap_with_spin_orbit_eV": 0.0, "magnetic_order": "none"}, "notes_on_the_results": {"notes": ["Other k-points, in another valley or along a flat band, lie so near an edge in energy that whether the gap is direct is too close to tell. Taken at face value, the conduction band is 0.05 eV higher at the zone-boundary point k = (0.5, 0.5, 0) than at Γ.", "On 64 k-points, with the screening and the empty bands cut off at 100 eV, G₀W₀'s gap is an unconverged 0.68 eV between the final edge states. Extrapolating the mesh, from 32 and 64 points, changes that by +0.04 eV. The DFT code's own correction for the incomplete basis, taken from two further runs on that finer mesh, one without it and one with it and with the program's own choice of bands and screening cutoff, changes it by +0.17 eV. The numerical error is about ±0.25 eV, mostly from the basis. The basis's share of that error isn't measured for this crystal, but is taken as 40% of the correction, and at least 0.25 eV.", "The compact d levels of Cu converge very slowly with the basis in GW, so where they form a band edge, the gap rests on the DFT code's correction for that basis, and may be off by a few tenths of an eV.", "The gap with spin–orbit coupling isn't given as a value. The coupling leaves r²SCAN with little or no gap. Adding its shifts all the same would leave 0.72 eV, which may be far out.", "As is usual, this G₀W₀ takes only the self-energy's diagonal, and linearises the quasiparticle equation. The weights Z are from the runs without the basis correction.", "The DFT code gives the quasiparticle levels and their correction for the basis, and our own scripts extrapolate them in k-points and interpolate them onto a denser mesh of k-points."]}, "run_times": {"this_property": ["G₀W₀@HSE06 quasiparticle energies with their ground state, 2 runs (8 atoms, 608 bands, 100 eV screening cutoff): 44 s (32 k-points) and 73 s (4×4×4 k-mesh) on 16 vCPUs (AMD EPYC).", "r²SCAN+rVV10 single point with band energies (8 atoms, 5×5×5 k-mesh, bands at 8 k-points): 16 s on 4 vCPUs (AMD EPYC).", "G₀W₀@HSE06 quasiparticle energies without the basis correction, with their ground state (8 atoms, 4×4×4 k-mesh, 608 bands, 100 eV screening cutoff): 9.7 min on 4 vCPUs (Intel Xeon).", "G₀W₀@HSE06 quasiparticle energies with the basis correction, with their ground state (8 atoms, 4×4×4 k-mesh, 378 bands, 100 eV screening cutoff): 8.4 min on 4 vCPUs (Intel Xeon).", "r²SCAN single point, 2 runs (8 atoms): 9 s (36 k-points) and 13 s (144 k-points) on 4 vCPUs (AMD EPYC).", "r²SCAN single point with band energies, 3 runs (8 atoms, 5×5×5 k-mesh): from 9 s (bands at 3 k-points) to 23 s (bands at 61 k-points) on 4 vCPUs (AMD EPYC), summing to 43 s.", "r²SCAN+SOC single point with band energies (8 atoms, 75 k-points, with a search for the band edges over many further k-points): 18 s on 16 vCPUs (AMD EPYC).", "Together these used 1.9 vCPU-hours."]}}